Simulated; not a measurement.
{"formula": "ZrNb5", "space_group": "Cmmm", "property": "Bader charges", "method": {"name": "r²SCAN, with Bader's analysis of the density", "program": "our DFT code", "known_error": "In our tests on over 100 crystals, our DFT code's and VASP's mean charges of an element differed by 0.01 e in the median, and by about 0.3 e at most, in perchlorates, where our DFT code's match a calculation with all the electrons."}, "notes": ["Sites are numbered by element in the order of the structure's list, and are given only where an element's atoms differ by 0.05 e or more.", "A Bader charge is not an oxidation state: in a salt it's usually smaller, and in an alloy it also counts how the atoms share the space.", "Our own script averages the atoms' charges, and gives any maximum of the density on a bond between two like atoms of a non-metal or metalloid to those atoms.", "Electrons between the atoms, as in an electride, count as an atom's unless the density has a maximum there."], "values": {"mean_charges_e": {"Zr": 0.82, "Nb": -0.16}, "charges_of_unlike_sites_e": {"Nb1": -0.37, "Nb2": -0.09, "Nb3": -0.14}, "mean_basin_volumes_Å3": {"Zr": 16.4, "Nb": 19.3}}, "structure": {"cell": {"a": 4.813, "b": 13.999, "c": 3.347}, "sites": [["Zr", "2a", 0, 0, 0], ["Nb", "2c", 0.5, 0, 0.5], ["Nb", "4i", 0, 0.3347, 0], ["Nb", "4j", 0, 0.1772, 0.5]], "relaxed_in": "r²SCAN", "starting_structure": "a calculated one from the Alexandria database"}, "ground_state": {"method": "r²SCAN", "program": "our DFT code", "energy_above_hull_meV_per_atom": 59, "magnetic_order": "none"}, "run_times": {"this_property": ["Our DFT code, r²SCAN single point with Bader charges (6 atoms, 768 k-points): 22 s on 4 vCPUs (AMD EPYC)."]}}